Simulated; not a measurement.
{"fragment": "SiBr3I", "formula": "SiBr3I", "face": "tetragonal MoSi₂(112)", "about": "Part of a network of reactions for the thermal atomic layer deposition of MoSi2 on itself. The slab was cut from the crystal at rev-vdW-DF2's lattice (a = 3.215, c = 7.867 Å), and is 8.3 Å thick, with its lowest 57% of atoms held and Si outermost. In rev-vdW-DF2 it had the lowest surface energy of 19 endings of 9 low-index faces that aren't polar, each in its smallest cell, at chemical potentials midway between those of the film's equilibria with its two neighbouring solids. In rev-vdW-DF2's tests of this slab with Cl, CO and an adatom, a finer k-mesh than the energies' moved an energy of adsorption by up to 0.02 eV (1.8%), a wider cell (where the site was the same) by 0.03 eV (2.3%), and more held layers by 0.09 eV (7.4%), where the percentages are of those energies' mean size. Its outer atoms shift off their symmetric places, in patterns that lie within 0.02 eV a cell of one another. The film is taken to be this form of the crystal, though it may grow in another, or be amorphous.", "method": "Plane-wave PAW DFT. rev-vdW-DF2 made the structures and vibrations, from starts that learned potentials proposed, and r²SCAN+rVV10, optB88-vdW and RPBE are single points on those structures. optB88-vdW is close kin to rev-vdW-DF2, so their agreement shows little, and RPBE has no dispersion, so it binds large fragments too weakly. A star marks what is adsorbed. Each fragment is alone in its cell on a clean face, where a film that grows is crowded and rough. Energies are electronic, with no zero-point energy unless they say so. The slab is Mo24Si60, with its lowest 48 atoms held, in a cell of 1.24 nm² by 27.5 Å, with a dipole correction. Its k-mesh is 2×2 shifted for structures and 3×3 for energies, which are extrapolated from a Gaussian smearing of 0.2 eV. Each energy had a search for lower electronic states. rev-vdW-DF2's also tested for a magnet, and the other methods have spin only where it found one. Free molecules and solids were relaxed in rev-vdW-DF2 too, in cells and meshes of their own, and each method has one cutoff for them and the slab. Atoms count as bonded within 1.22 times the sum of their covalent radii plus 0.1 Å, and hollows of different stacking aren't told apart. Wavenumbers are with the slab held still, so by the reduced mass the stretch of a bond to one of its atoms is too low, by up to about half where that atom is much the lighter.", "search": "The learned potential PET-MAD relaxed 112 starts, which were made by bringing the free molecule down onto the face, so a form that lies behind a barrier isn't among them. It then tried 96 changes to the lowest. Another learned potential relaxed 144 more starts. DFT relaxed 6 of the proposed structures. Its state came from none of those searches' starts, but from a second search or a saddle's descent.", "known_errors": ["Against 9 binding energies of H, O and small molecules on Ru, Rh and Ir, derived from measurements, the mean absolute error was 0.33 eV (29% of the mean size) in rev-vdW-DF2, 0.49 (43%) in r²SCAN+rVV10, 0.33 (29%) in optB88-vdW and 0.29 (25%) in RPBE. In rev-vdW-DF2, all of them were too strong. RPBE's error is mostly that of NH₃ and two alkanes, which it binds too weakly or not at all. In rev-vdW-DF2, 7 differences between them of over 0.2 eV (0.61 on average) were 25% off, and 100% had the right sign. So rev-vdW-DF2 missed our pass mark (0.2 eV and 25%, with differences under 50% off and 85% right in sign). Trends between faces are barely tested. No measured case had a halogen, a precursor or a large ligand, or was on Mo or a compound.", "A random 75 early fragments were searched again, about three times as hard and from another seed. In rev-vdW-DF2 that found a state over 0.1 eV lower (3% of a mean formation energy) in 6 of them, by at most 0.8 eV. The larger ones among them had had about 50 to 65 starts on PET-MAD, where later ones have 112."], "adsorption_energy_eV": {"reaction": "SiBr3I(g) → SiBr3I*", "r²SCAN+rVV10": -0.86, "optB88-vdW": -1.16, "RPBE": 0.19, "signs": "differ, but only by RPBE's"}, "formation_energy_eV": {"reaction": "3 HBr(g) + SiH4(g) + HI(g) → SiBr3I* + 4 H2(g)", "r²SCAN+rVV10": -3.89, "optB88-vdW": -4.16, "RPBE": -2.36, "signs": "agree"}, "in_rev-vdW-DF2": {"bonded": "Br to 1 Si; I to 1 Si", "bonds_to_the_slab_Å": {"Br3–Si(s)": [2.33], "I5–Si(s)": [2.61]}, "own_bonds_Å": {"Br1–Si2": 2.3, "Si2–Br3": 2.86, "Si2–Br4": 2.41, "Si2–I5": 2.9}, "bader_charge_e": -1.02, "bader_charges_e": {"Br1": -0.62, "Si2": 1.09, "Br3": -0.57, "Br4": -0.57, "I5": -0.35}, "work_function_eV": {"clean": 4.58, "with_it": 5.37}, "largest_move_of_a_slab_atom_Å": 0.12, "wavenumbers_cm-1": "21 27 31 39 49 53 59 67 85 102 107 155 205 277 354", "poses_and_their_eV_above_it_on_the_structures_mesh": [["Br to 1 Si; I to 1 Si", 0.0], ["no bond to the slab", 0.39], ["no bond to the slab", 0.41]], "structure_Å": "Br1 0.00 0.00 4.97; Si2 -0.31 0.02 2.68; Br3 1.84 1.87 2.33; Br4 -1.95 1.77 2.47; I5 -2.24 -2.14 2.64; Si(s) 1.53 1.49 0.05; Si(s) -1.74 -1.78 0.11"}, "run_times": ["a search for a fragment's poses with the learned potential PET-MAD (89 atoms): 532 s on 16 vCPUs (AMD EPYC).", "relaxations with a learned potential, and not DFT (89 atoms): 17 s on one shared H100.", "rev-vdW-DF2 relaxation of a slab, 7 runs (84 to 89 atoms): 23 to 175 s each on 16 vCPUs (AMD EPYC, Intel Xeon).", "rev-vdW-DF2 single point on a slab, with a search for lower electronic states, 3 runs (84 to 89 atoms): 18 to 510 s each on 16 vCPUs (AMD EPYC, Intel Xeon).", "r²SCAN+rVV10 single point on a slab, with a search for lower electronic states, 2 runs (84 to 89 atoms): 123 to 228 s each on 16 vCPUs (AMD EPYC, Intel Xeon).", "optB88-vdW single point on a slab, with a search for lower electronic states, 2 runs (84 to 89 atoms): 34 to 59 s each on 16 vCPUs (AMD EPYC, Intel Xeon).", "RPBE single point on a slab, with a search for lower electronic states, 2 runs (84 to 89 atoms): 23 to 27 s each on 16 vCPUs (AMD EPYC).", "rev-vdW-DF2 force constants of an adsorbate by finite differences in the DFT code (89 atoms): 771 s on 16 vCPUs (Intel Xeon)."]}